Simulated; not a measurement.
{"formula": "CaGa2TeO6", "space_group": "C2/c", "property": "band gap", "method": {"name": "HSE06, without phonons or spin–orbit coupling, but for the values that name the coupling", "program": "dft", "known_error": "In our tests on crystals other than halides to which it gave 4 to 6 eV, HSE06 missed 14 measured band gaps by 0.4 eV on average, nearly always too narrow, and 28 edges of absorption by as much, either way."}, "notes": ["HSE06's band edges were sought on its k-mesh, at points where the ground state's bands lie at or near their edges, and where its own levels pointed to a narrower gap. So a place that symmetry doesn't fix is usually taken from those bands, and is only rough.", "The change that spin–orbit coupling makes to the gap is from HSE06 made self-consistent with it.", "Coordinates of k are in the reciprocal axes of the conventional cell."], "structure": {"cell": {"a": 10.372, "b": 9.229, "c": 5.845, "beta": 105.66}, "sites": [["Ca", "4e", 0, 0.0985, 0.25], ["Ga", "8f", 0.208, 0.4092, 0.2448], ["Te", "4e", 0, 0.7189, 0.25], ["O", "8f", 0.1032, 0.1244, 0.6601], ["O", "8f", 0.1189, 0.2503, 0.09], ["O", "8f", 0.1766, 0.4393, 0.5343]], "relaxed_in": "r²SCAN", "starting_structure": "a calculated one from the Alexandria database"}, "values": {"band_gap_eV": 4.36, "gap_type": "indirect, but nearly direct", "valence_top_at": "near k = (0.55, 0.12, 0.23)", "conduction_bottom_at": "zone-boundary point k = (1, 0, 0)", "least_direct_gap_eV": 4.38, "least_direct_gap_at": "near k = (0, 0.92, 0)", "band_gap_with_spin_orbit_eV": 4.33, "least_direct_gap_with_spin_orbit_eV": 4.35}, "ground_state": {"method": "r²SCAN", "program": "dft", "energy_above_hull_meV_per_atom": 84, "band_gap_eV": 3.49, "band_gap_with_spin_orbit_eV": 3.46, "magnetic_order": "none"}, "run_times": {"this_property": ["HSE06 single point with band energies, 2 runs (20 atoms): 15 s (12 k-points, bands at 2 k-points) and 18 s (24 k-points, bands at 5 k-points) on 16 vCPUs (AMD EPYC).", "HSE06+SOC single point with band energies (20 atoms, 12 k-points, bands at 2 k-points): 79 s on 16 vCPUs (AMD EPYC).", "Together these used 30 vCPU-minutes."]}}